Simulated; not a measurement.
{"formula": "YCuAl", "space_group": "P-62m", "property": "orbital make-up of the electronic states", "method": {"name": "r²SCAN, with Löwdin's projections of the states", "program": "our DFT code", "known_error": "In our tests on 61 crystals, our DFT code and VASP agreed within 0.05 eV on a centre and 1 point on a share nine times in ten, but another choice of orbitals often changes a share by 10 to 60% of itself, and typically moves a centre by 0.1 eV, or by 0.3 for an early metal's d and 0.7 for a metal's p."}, "notes": ["Our DFT code projects the states on free atoms' orbitals, made orthogonal by Löwdin's method, and our own script averages over energy, so counts and shares are approximate.", "A shell's centre is the mean energy of the middle 80% of its filled states, over all its element's atoms, and its marks are the means around their 10% and 90% points. Its count includes its share of the bonds, so a formally empty shell has one too.", "Energies are from the Fermi level, and states are counted down to −12 eV, or −17 for Y 4d and Al 3p. A shell may have gaps between its marks, so its centre is a mean and needn't be a level. Weight in a distant band can pull a mark far out, and the centre too.", "Densities of states are of both spins, and are converged to about 5%, except beside narrow peaks and in dips. Those at the Fermi level are averaged over about 0.1 eV, so beside a steep edge they take in its tail.", "The rest of the states lies in shells that aren't named, such as most elements' outer s, or in no orbital, as between the atoms. Most metals' empty p shells aren't projected on, so their neighbours' counts and shares take in part of that weight.", "The d shell of Y is wide enough to take in part of the neighbours' states, so its weight in the filled states and at the Fermi level can be too high."], "caution": "The crystal's structure or ground state is in some doubt; see the notes after the results.", "values": {"filled_shells": {"Y 4d": {"electrons_per_atom": 2.2, "centre_eV": -2.1, "lower_mark_eV": -4.9, "upper_mark_eV": -0.3}, "Cu 3d": {"electrons_per_atom": 9.7, "centre_eV": -3.45, "lower_mark_eV": -3.9, "upper_mark_eV": -2.9}, "Al 3p": {"electrons_per_atom": 2.5, "centre_eV": -2.51, "lower_mark_eV": -5.8, "upper_mark_eV": -0.5}}, "states_at_the_fermi_level_per_eV_per_atom": 0.6, "mean_states_per_eV_per_atom_in_ranges_from_the_fermi_level": {"−1.5 to 0 eV": 0.58, "−0.3 to 0 eV": 0.57, "0 to 0.3 eV": 0.5, "0 to 1.5 eV": 0.47}, "shares_at_the_fermi_level_percent": {"Y 4d": 51, "Al 3p": 27, "Cu 3d": 5, "the rest": 17}, "states_at_the_fermi_level_per_eV_per_atom_of_its_element": {"Y 4d": 0.91, "Cu 3d": 0.092, "Al 3p": 0.49}}, "structure": {"cell": {"a": 7.013, "c": 4.019}, "sites": [["Y", "3f", 0.4142, 0, 0], ["Cu", "1a", 0, 0, 0], ["Cu", "2d", "1/3", "2/3", 0.5], ["Al", "3g", 0.7668, 0, 0.5]], "relaxed_in": "r²SCAN", "starting_structure": "a calculated one from the Materials Project"}, "ground_state": {"method": "r²SCAN", "program": "our DFT code", "energy_above_hull_meV_per_atom": 0, "magnetic_order": "none"}, "notes_on_the_results": {"notes": ["Within 1.5 eV of the Fermi level the density of states, per eV and atom and averaged over about 0.1 eV, is highest (0.77) at the upper end of that range. Within 1.5 eV of the Fermi level it is lowest (0.29) at +0.85 eV.", "The remaining notes are on the crystal's structure and ground state.", "Learned potentials relaxed some other structures of this formula and put them higher, and DFT didn't calculate them, so one may still be lower."]}, "run_times": {"this_property": ["Our DFT code, r²SCAN single point with density of states (9 atoms, 324 k-points, 1,936-point k-mesh for the density of states): 12 s on 16 vCPUs (AMD EPYC)."]}}